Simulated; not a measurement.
{"series": "The resistance of grain boundaries in TaC (rock salt): the misorientation of the (114) twin, on other planes through [1-10]", "what_changes": "the plane's inclination to (114). A member keeps its usual name, which may be another description of the same boundary.", "about": "These values are gathered from the members' own records, and the series may have further members that aren't given here. A pair of members is compared in the methods that have both. The methods disagree on it if two put it in opposite orders, each by more than any stated margin, and it's otherwise too close to tell if one is within that margin. Signs are counted likewise. A percentage is null where the mean size is within the margin. Agreement between methods doesn't show that they're right.", "quantities": [{"quantity": "the specific resistance at 300 K, in fΩ m²", "methods_and_checks": ["Landauer transmission from plane-wave DFT, in r²SCAN, PBEsol, LAK (the meta-GGA of Lebeda, Aschebrock and Kümmel) and PBEsol+SOC (with spin–orbit coupling), across one flat, ordered boundary that r²SCAN relaxed from potentials' proposals. The resistance leaves out the perfect crystals' ballistic one. We found no usable measurement of the resistance of a boundary or fault in such a compound. On elemental metals' clean boundaries this method missed its lab check, as in earlier studies, since real polycrystals resisted up to several times as much."], "members": [{"member": "Σ9 (114)[1-10] symmetric tilt boundary, at 0.0°", "note": "In the transmission's longer slab r²SCAN leaves a force of 0.41 eV/Å on a relaxed atom.", "r²SCAN": 1.73, "PBEsol": 1.72, "LAK": 1.69, "PBEsol+SOC": 1.74}, {"member": "Σ9 (111)/(-1-15)[1-10] asymmetric tilt boundary, at 35.3°", "note": "In r²SCAN and LAK: a crystal's potential in the slab strays from its bulk's by over 0.15 eV somewhere, so the slab may be too short. In the transmission's longer slab r²SCAN leaves a force of 0.34 eV/Å on a relaxed atom.", "r²SCAN": 2.62, "PBEsol": 2.54, "LAK": 2.59, "PBEsol+SOC": 2.5}, {"member": "Σ9 (221)[1-10] symmetric tilt boundary, at 90.0°", "note": "In the transmission's longer slab r²SCAN leaves a force of 0.20 eV/Å on a relaxed atom.", "r²SCAN": 1.35, "PBEsol": 1.33, "LAK": 1.35, "PBEsol+SOC": 1.34}], "agreement": {"margin": 0.02, "all methods": {"on_each_member's_sign": {"agree": 3, "disagree": 0}, "on_each_pair's_order": {"agree": 3, "disagree": 0}}, "PBEsol against r²SCAN": {"on_each_member's_sign": {"agree": 3, "disagree": 0}, "on_each_pair's_order": {"agree": 3, "disagree": 0}, "mean_difference": -0.0367, "mean_absolute_difference_as_percent_of_the_mean_size": 1.9, "mean_absolute_difference_in_changes_between_members_as_percent_of_their_mean_size": 5.5}, "LAK against r²SCAN": {"on_each_member's_sign": {"agree": 3, "disagree": 0}, "on_each_pair's_order": {"agree": 3, "disagree": 0}, "mean_difference": -0.0233, "mean_absolute_difference_as_percent_of_the_mean_size": 1.2, "mean_absolute_difference_in_changes_between_members_as_percent_of_their_mean_size": 3.1}, "PBEsol+SOC against r²SCAN": {"on_each_member's_sign": {"agree": 3, "disagree": 0}, "on_each_pair's_order": {"agree": 3, "disagree": 0}, "mean_difference": -0.04, "mean_absolute_difference_as_percent_of_the_mean_size": 2.5, "mean_absolute_difference_in_changes_between_members_as_percent_of_their_mean_size": 10.2}}}]}